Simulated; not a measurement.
{"formula": "AuAsSe4", "space_group": "P-1", "property": "electric field gradients and quadrupole couplings", "method": {"name": "r²SCAN+rVV10", "program": "dft", "known_error": "These runs use's own PAW data, which differ from the ground state's."}, "notes": ["The gradients are for atoms at rest. Vzz is the tensor's principal value of largest size. A coupling is the size of eQVzz/h, for the isotope's tabulated quadrupole moment Q (Stone, IAEA, INDC(NDS)-0833, 2021). A site's number counts its element's sites in the structure's order.", "Spin–orbit coupling is left out, which can move the gradients at and beside Au. In our tests it moved some heavy elements' by next to nothing, and Bi's in Bi₂Se₃ by over half."], "caution": "The crystal's structure or ground state is in some doubt; see the notes after the results.", "values": {"sites": {"Au1": {"Vzz_1e21_V_per_m2": 14.4, "asymmetry": 0.04, "Vzz_axis": "at 89° to its shortest bond (to Se)", "isotope": "197Au", "quadrupole_coupling_size_MHz": 191, "highest_NQR_line_MHz": 95.6}, "Au2": {"Vzz_1e21_V_per_m2": 14.7, "asymmetry": 0.01, "Vzz_axis": "at 85° to its shortest bond (to Se)", "isotope": "197Au", "quadrupole_coupling_size_MHz": 195, "highest_NQR_line_MHz": 97.4}, "As": {"Vzz_1e21_V_per_m2": -2.25, "asymmetry": 0.52, "isotope": "75As", "quadrupole_coupling_size_MHz": 16.9, "highest_NQR_line_MHz": 8.85}, "Se1": {"Vzz_1e21_V_per_m2": -47.8, "asymmetry": 0.66}, "Se2": {"Vzz_1e21_V_per_m2": -49.2, "asymmetry": 0.58}, "Se3": {"Vzz_1e21_V_per_m2": -44.9, "asymmetry": 0.62}, "Se4": {"Vzz_1e21_V_per_m2": -47.6, "asymmetry": 0.6}}}, "structure": {"cell": {"a": 6.005, "b": 7.492, "c": 8.035, "alpha": 81.82, "beta": 97.93, "gamma": 81.14}, "sites": [["Au", "1a", 0, 0, 0], ["Au", "1h", 0.5, 0.5, 0.5], ["As", "2i", 0.1887, 0.7168, 0.7387], ["Se", "2i", 0.1407, 0.2502, 0.136], ["Se", "2i", 0.1503, 0.7395, 0.4442], ["Se", "2i", 0.3333, 0.9597, 0.847], ["Se", "2i", 0.4388, 0.4352, 0.8005]], "relaxed_in": "r²SCAN+rVV10", "starting_structure": "a calculated one from the Alexandria database"}, "ground_state": {"method": "r²SCAN+rVV10", "program": "dft", "energy_above_hull_meV_per_atom": 112, "magnetic_order": "none"}, "notes_on_the_results": {"notes": ["By Löwdin's projections in the DFT code, Au1's d orbitals hold 9.45 electrons, and dxy + dx²−y² − (dxz + dyz)/2 − dz² is −0.41, with z along the axis of Vzz; Au2's d orbitals hold 9.45 electrons, and dxy + dx²−y² − (dxz + dyz)/2 − dz² is −0.41, with z along the axis of Vzz. These counts move charge from anions to cations, so they compare only between sites with like neighbours, and to about 0.03 electron. A positive imbalance makes Vzz more positive, but uneven p orbitals, which aren't counted, often outweigh it.", "The gradient at Au1 and Au2 is less sure than the known error says. Those of linear gold(I) were 11 to 38% too small, and those of square-planar gold(III) up to 1.9 mm/s off, most of all where the measured one is near zero.", "The remaining notes are on the crystal's structure and ground state.", "The crystal's relaxation moved far from the starting structure.", "At its size, the gap in r²SCAN+rVV10 is typically 20 to 40% too narrow, by our tests, and can be under half the real one."]}, "run_times": {"this_property": ["r²SCAN+rVV10 single point with electric field gradients (12 atoms, 120 k-points): 2.4 min on 4 vCPUs (Intel Xeon).", "r²SCAN+rVV10 single point (12 atoms, 120 k-points): 19 s on 16 vCPUs (AMD EPYC).", "Together these used 15 vCPU-minutes."]}}